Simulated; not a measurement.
{"formula": "K2S", "space_group": "Fm-3m", "property": "the gap and the moments in a hybrid functional", "method": {"name": "a hybrid functional, starting from the crystal as relaxed in r²SCAN+rVV10", "program": "dft", "settings": {"hybrid": "B3LYP"}, "run_in": "B3LYP", "as_run": ["The DFT code calculated the crystal as relaxed in r²SCAN+rVV10, with no atom moved, in B3LYP, which has 20% exact exchange at every range, with parameters fitted to molecules."], "in_general": "Bands and any moments are made self-consistent in the hybrid from the ground state's magnetic order, with atoms held and without spin–orbit coupling. The less a crystal screens, the more exact exchange it needs. In our tests against 125 nonmagnetic solids' measured gaps, HSE06 was mostly nearer where PBE0 gave under 5 eV, which averaged 0.5 too wide. PBE0 was nearer above. Beyond 6.5 eV both fell short. The DFT code gives the levels and the moments, and our own scripts find the band edges among them."}, "notes": ["The DFT code calculated the crystal as relaxed in r²SCAN+rVV10, with no atom moved, in B3LYP, which has 20% exact exchange at every range, with parameters fitted to molecules."], "values": {"band_gap_by_B3LYP_in_eV": 3.72}, "structure": {"cell": {"a": 7.358}, "sites": [["K", "8c", 0.25, 0.25, 0.25], ["S", "4a", 0, 0, 0]], "relaxed_in": "r²SCAN+rVV10", "starting_structure": "a measured one from the Crystallography Open Database"}, "notes_on_the_results": {"notes": ["Band gap (B3LYP): 3.72 eV, indirect, from X to Γ. The least direct gap is 3.93 eV, at Γ. r²SCAN+rVV10's own gap is 2.69 eV, and its least direct gap is 2.91 eV."]}, "run_times": {"this_calculation": ["B3LYP single point with band energies (3 atoms, 5×5×5 k-mesh, bands at 3 k-points): 6 s on 16 vCPUs (AMD EPYC)."]}}